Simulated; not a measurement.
{"formula": "Cu3B2P2O9(HPO4)(OH)2", "space_group": "Cc", "property": "electric field gradients and quadrupole couplings", "method": {"name": "r²SCAN+U (U = 3 eV on Cu)", "program": "dft", "known_error": "In our tests on 74 crystals, none a known magnet or with a U, 83 quadrupole couplings lay typically 10% from the measured ones, but small ones can be far off, and in four salts with nearly degenerate d orbitals Fe's Mössbauer splittings were mostly 1.6 to 3 times too large."}, "notes": ["The gradients are for atoms at rest. Vzz is the tensor's principal value of largest size. A coupling is the size of eQVzz/h, for the isotope's tabulated quadrupole moment Q (Stone, IAEA, INDC(NDS)-0833, 2021). A site's number counts its element's sites in the structure's order.", "The gradients are those of the magnetic state, whose order, uneven filling of the orbitals or slight distortion can give a site a gradient or an asymmetry that the structure's symmetry forbids. Where it makes a site's atoms differ, the largest is given. An NQR line leaves out the hyperfine field of that order, which would split it.", "Our tests had no ²H. Where water or a CH₃, NH₃ or NH₄ group turns, a measured coupling is an average, and can be far smaller.", "The remaining notes are on the crystal's structure and ground state.", "In our tests on ten oxides and oxychlorides of divalent Cu, the gap in r²SCAN with a U missed measured ones by 0.4 eV on average, and was from 1.0 too narrow to 0.4 too wide.", "r²SCAN+U can choose the wrong magnetic order, or give one to a crystal that really has none."], "caution": "Some of these results are doubtful; see the notes after them.", "values": {"sites": {"Cu1": {"Vzz_1e21_V_per_m2": 19.5, "asymmetry": 0.61, "Vzz_axis": "towards a neighbouring O", "isotope": "63Cu", "quadrupole_coupling_size_MHz": 104, "highest_NQR_line_MHz": 54.9}, "Cu2": {"Vzz_1e21_V_per_m2": -22.3, "asymmetry": 0.75, "Vzz_axis": "at 87° to its shortest bond (to O)", "isotope": "63Cu", "quadrupole_coupling_size_MHz": 118, "highest_NQR_line_MHz": 64.6}, "Cu3": {"Vzz_1e21_V_per_m2": -21.0, "asymmetry": 0.21, "Vzz_axis": "at 80° to its shortest bond (to O)", "isotope": "63Cu", "quadrupole_coupling_size_MHz": 111, "highest_NQR_line_MHz": 56.2}, "H1": {"Vzz_1e21_V_per_m2": 3.48, "asymmetry": 0.11, "isotope": "2H", "quadrupole_coupling_size_MHz": 0.24, "highest_NQR_line_MHz": 0.187}, "H2": {"Vzz_1e21_V_per_m2": 2.73, "asymmetry": 0.15, "isotope": "2H", "quadrupole_coupling_size_MHz": 0.189, "highest_NQR_line_MHz": 0.148}, "H3": {"Vzz_1e21_V_per_m2": 3.86, "asymmetry": 0.13, "isotope": "2H", "quadrupole_coupling_size_MHz": 0.267, "highest_NQR_line_MHz": 0.209}, "B1": {"Vzz_1e21_V_per_m2": 0.61, "asymmetry": 0.82, "isotope": "11B", "quadrupole_coupling_size_MHz": 0.6, "highest_NQR_line_MHz": 0.332}, "B2": {"Vzz_1e21_V_per_m2": 0.69, "asymmetry": 0.71, "isotope": "11B", "quadrupole_coupling_size_MHz": 0.677, "highest_NQR_line_MHz": 0.365}, "P1": {"Vzz_1e21_V_per_m2": 3.93, "asymmetry": 0.39}, "P2": {"Vzz_1e21_V_per_m2": 2.9, "asymmetry": 0.82}, "P3": {"Vzz_1e21_V_per_m2": -2.12, "asymmetry": 0.56}, "O1": {"Vzz_1e21_V_per_m2": 9.66, "asymmetry": 0.6, "isotope": "17O", "quadrupole_coupling_size_MHz": 5.98, "highest_NQR_line_MHz": 1.69}, "O2": {"Vzz_1e21_V_per_m2": 12.6, "asymmetry": 0.36, "isotope": "17O", "quadrupole_coupling_size_MHz": 7.8, "highest_NQR_line_MHz": 2.28}, "O3": {"Vzz_1e21_V_per_m2": 8.71, "asymmetry": 0.5, "isotope": "17O", "quadrupole_coupling_size_MHz": 5.39, "highest_NQR_line_MHz": 1.55}, "O4": {"Vzz_1e21_V_per_m2": -14.2, "asymmetry": 0.51, "isotope": "17O", "quadrupole_coupling_size_MHz": 8.79, "highest_NQR_line_MHz": 2.52}, "O5": {"Vzz_1e21_V_per_m2": 9.24, "asymmetry": 0.92, "isotope": "17O", "quadrupole_coupling_size_MHz": 5.72, "highest_NQR_line_MHz": 1.53}, "O6": {"Vzz_1e21_V_per_m2": 9.78, "asymmetry": 0.52, "isotope": "17O", "quadrupole_coupling_size_MHz": 6.05, "highest_NQR_line_MHz": 1.73}, "O7": {"Vzz_1e21_V_per_m2": 12.7, "asymmetry": 0.3, "isotope": "17O", "quadrupole_coupling_size_MHz": 7.86, "highest_NQR_line_MHz": 2.32}, "O8": {"Vzz_1e21_V_per_m2": 12.1, "asymmetry": 0.49, "isotope": "17O", "quadrupole_coupling_size_MHz": 7.48, "highest_NQR_line_MHz": 2.15}, "O9": {"Vzz_1e21_V_per_m2": 10.2, "asymmetry": 0.62, "isotope": "17O", "quadrupole_coupling_size_MHz": 6.32, "highest_NQR_line_MHz": 1.78}, "O10": {"Vzz_1e21_V_per_m2": 9.05, "asymmetry": 0.92, "isotope": "17O", "quadrupole_coupling_size_MHz": 5.6, "highest_NQR_line_MHz": 1.5}, "O11": {"Vzz_1e21_V_per_m2": -13.2, "asymmetry": 0.35, "isotope": "17O", "quadrupole_coupling_size_MHz": 8.16, "highest_NQR_line_MHz": 2.39}, "O12": {"Vzz_1e21_V_per_m2": 12.4, "asymmetry": 0.89, "isotope": "17O", "quadrupole_coupling_size_MHz": 7.65, "highest_NQR_line_MHz": 2.06}, "O13": {"Vzz_1e21_V_per_m2": 12.5, "asymmetry": 0.24, "isotope": "17O", "quadrupole_coupling_size_MHz": 7.73, "highest_NQR_line_MHz": 2.29}, "O14": {"Vzz_1e21_V_per_m2": 8.99, "asymmetry": 0.61, "isotope": "17O", "quadrupole_coupling_size_MHz": 5.56, "highest_NQR_line_MHz": 1.57}, "O15": {"Vzz_1e21_V_per_m2": -10.2, "asymmetry": 0.73, "isotope": "17O", "quadrupole_coupling_size_MHz": 6.34, "highest_NQR_line_MHz": 1.75}}}, "structure": {"cell": {"a": 6.212, "b": 13.574, "c": 11.961, "beta": 97.77}, "sites": [["Cu", "4a", 0, 0.0393, 0], ["Cu", "4a", 0.1622, 0.4333, 0.7982], ["Cu", "4a", 0.3296, 0.0755, 0.6814], ["H", "4a", 0.068, 0.2906, 0.4072], ["H", "4a", 0.2308, 0.2552, 0.6344], ["H", "4a", 0.2699, 0.2843, 0.9142], ["B", "4a", 0.0356, 0.2333, 0.1028], ["B", "4a", 0.4621, 0.2569, 0.3847], ["P", "4a", 0.0163, 0.4111, 0.5201], ["P", "4a", 0.159, 0.1115, 0.2956], ["P", "4a", 0.3401, 0.3743, 0.189], ["O", "4a", 0.0106, 0.0713, 0.6316], ["O", "4a", 0.0649, 0.1447, 0.1763], ["O", "4a", 0.0946, 0.3593, 0.6301], ["O", "4a", 0.1347, 0.3139, 0.8801], ["O", "4a", 0.154, 0.4409, 0.2172], ["O", "4a", 0.192, 0.4744, 0.4761], ["O", "4a", 0.2355, 0.2918, 0.1123], ["O", "4a", 0.2499, 0.2031, 0.3653], ["O", "4a", 0.313, 0.0259, 0.0257], ["O", "4a", 0.3403, 0.0372, 0.286], ["O", "4a", 0.3555, 0.2088, 0.6343], ["O", "4a", 0.4446, 0.1701, 0.9247], ["O", "4a", 0.4683, 0.3335, 0.2979], ["O", "4a", 0.4797, 0.4341, 0.8533], ["O", "4a", 0.4863, 0.309, 0.4907]], "relaxed_in": "r²SCAN+U (U = 3 eV on Cu)", "starting_structure": "a calculated one from the Materials Cloud three-dimensional crystals database, as copied in the data set Massive Atomic Diversity"}, "ground_state": {"method": "r²SCAN+U", "program": "dft", "energy_above_hull_meV_per_atom": 5, "magnetic_order": "ferrimagnetic", "kind_of_order_is_decided_in_this_method": false}, "notes_on_the_results": {"notes": ["By Löwdin's projections, Cu1's d orbitals hold 9.21 electrons, and dxy + dx²−y² − (dxz + dyz)/2 − dz² is +0.70, with z along the axis of Vzz; Cu2's d orbitals hold 9.19 electrons, and dxy + dx²−y² − (dxz + dyz)/2 − dz² is −0.70, with z along the axis of Vzz; Cu3's d orbitals hold 9.21 electrons, and dxy + dx²−y² − (dxz + dyz)/2 − dz² is −0.73, with z along the axis of Vzz. These counts move charge from anions to cations, so they compare only between sites with like neighbours, and to about 0.03 electron. A positive imbalance makes Vzz more positive, but uneven p orbitals, which aren't counted, often outweigh it.", "Where the asymmetry is near 1, Vzz's sign and axis say little.", "The remaining notes are on the crystal's structure and ground state.", "The magnetic order is undecided, since the lowest states are too close to rank with confidence.", "The electrons with a U may settle in several states, and this is the lowest that a search found in this cell."]}, "run_times": {"this_property": ["r²SCAN+U single point with electric field gradients (52 atoms, 80 k-points, spin-polarised): 2.5 min on 16 vCPUs (AMD EPYC).", "r²SCAN+U single point (52 atoms, 80 k-points, spin-polarised): 3.1 min on 16 vCPUs (AMD EPYC).", "Together these used 89 vCPU-minutes."]}}